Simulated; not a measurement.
{"formula": "NiPt2Cu5", "space_group": "Pbam", "property": "relaxed structure and formation energy", "method": {"name": "r²SCAN", "program": "dft", "known_error": "On magnetic metals in our tests, it missed measured formation enthalpies by 0.08 eV per atom and volumes by 2% on average. Its competing phases and elements may have used any of our builds. Put on one zero, their energies agreed within 0.13 meV per atom in nine of ten, but about one magnetic run in fifty ended in another state."}, "notes": ["A learned potential took the relaxation's first steps, and DFT finished it. No distortion of lower symmetry was looked for, except any that an order of spins or orbitals brings, so the crystal may be unstable against one.", "The values with spin–orbit coupling rest on a further run, with no atom moved and the spins started along c. All the others leave it out.", "The hull is built from a list of measured and predicted phases of these elements, in the same method. Most of those were relaxed by a learned potential and then loosely by DFT, which in a few left the potential's cell as it was.", "In our tests the cohesive energies of 22 transition metals missed by 0.4 eV per atom on average, and a compound carries its elements' errors in proportion.", "The states at the Fermi level are averaged over about 0.1 eV.", "A label such as Cu1 counts that element's sites, in the structure's order.", "The formation energy is relative to ferromagnetic fcc Ni, fcc Pt and fcc Cu.", "Our list of phases has no other structure of this formula, so none was compared.", "r²SCAN can give a metal moments that are too large, or that the real one lacks, and can choose the wrong order."], "caution": "Some of these results are doubtful; see the notes after them.", "values": {"formation_energy_eV_per_atom": -0.12, "energy_above_hull_meV_per_atom": 28, "cohesive_energy_eV_per_atom": 4.56, "band_gap_eV": 0.0, "states_at_fermi_level_per_eV_per_atom": 0.49, "unenhanced_sommerfeld_coefficient_mJ_per_K2_per_mol_of_atoms": 1.15, "density_g_per_cm3": 12.83, "volume_Å3_per_atom": 12.4, "magnetic_order": "ferromagnetic", "kind_of_order_is_decided_in_this_method": false, "net_moment_μB_per_formula_unit": 0.8, "formation_energy_with_spin_orbit_eV_per_atom": -0.111, "band_gap_with_spin_orbit_eV": 0.0, "states_at_fermi_level_with_spin_orbit_per_eV_per_atom": 0.52, "dimensions_of_bonding": 3, "is_polar": false, "nearest_neighbours_Å": {"Ni–Pt": 2.58, "Cu–Cu": 2.59, "Ni–Cu": 2.59}, "neighbours": {"Ni": "4 Pt at 2.58 Å and 8 Cu (2 at 2.59 and 6 at 2.60 Å) [cuboctahedron]", "Pt": "2 Ni at 2.58 Å and 10 Cu (4 at 2.59, 3 at 2.60 and 3 at 2.61 Å) [cuboctahedron]", "Cu1": "6 Cu (4 at 2.59 and 2 at 2.61 Å), 4 Pt at 2.60 Å and 2 Ni at 2.60 Å [cuboctahedron]", "Cu2": "1 Ni at 2.59 Å, 7 Cu (2 at 2.59, 4 at 2.60 and 1 at 2.61 Å) and 4 Pt (2 at 2.59 and 2 at 2.61 Å) [cuboctahedron]", "Cu3": "6 Cu (4 at 2.59 and 2 at 2.60 Å), 4 Pt (2 at 2.59, 1 at 2.60 and 1 at 2.61 Å) and 2 Ni at 2.60 Å [cuboctahedron]"}, "shortest_distances_of_other_pairs_Å": {"Pt–Pt": 3.64, "Ni–Ni": 3.67}, "lowest_mixture_of_other_formulas": [{"formula": "PtCu3", "space_group": "P4/mmm", "share_of_atoms": 0.833, "formation_energy_eV_per_atom": -0.16, "structure_is_by_analogy": true}, {"formula": "Ni3Pt", "space_group": "Pm-3m", "share_of_atoms": 0.167, "formation_energy_eV_per_atom": -0.09, "structure_is_from": "the Materials Project"}], "energy_above_that_mixture_meV_per_atom": 28}, "structure": {"cell": {"a": 5.198, "b": 10.409, "c": 3.667}, "sites": [["Ni", "2a", 0, 0, 0], ["Pt", "4h", 0.2474, 0.124, 0.5], ["Cu", "2c", 0, 0.5, 0], ["Cu", "4g", 0.0012, 0.7512, 0], ["Cu", "4h", 0.2484, 0.3747, 0.5]], "relaxed_in": "r²SCAN", "before_relaxation": {"source": "a calculated one from the Alexandria database", "space_group": "Pbam", "cell": {"a": 5.274, "b": 10.549, "c": 3.678}, "sites": [["Ni", "2a", 0, 0, 0], ["Pt", "4h", 0.2465, 0.1236, 0.5], ["Cu", "2c", 0, 0.5, 0], ["Cu", "4g", 0.0018, 0.7511, 0], ["Cu", "4h", 0.2482, 0.375, 0.5]]}}, "notes_on_the_results": {"notes": ["The relaxed crystal is itself among the listed phases, one from Alexandria.", "The magnetic order is undecided, since the lowest states are too close to rank with confidence."]}, "run_times": {"relaxation_and_ground_state": ["The learned potential PET-OMat, first guess at the structure, which DFT may not use (16 atoms): 8 s on 4 vCPUs (Intel Xeon).", "r²SCAN single point, 2 runs (16 atoms): 24 s (48 k-points, spin-polarised) and 36 s (180 k-points, light settings) on 4 vCPUs (Intel Xeon).", "r²SCAN single point, 16 runs (spin-polarised): from 9 s (16 atoms, 192 k-points, light settings) to 68 s (32 atoms, 224 k-points) on 16 vCPUs, summing to 7.5 min.", "r²SCAN relaxation, 2 runs (spin-polarised): 29 s (16 atoms, 180 k-points, 5 steps) and 75 s (32 atoms, 224 k-points, 4 steps) on 16 vCPUs.", "r²SCAN single point with band energies (16 atoms, 448 k-points, bands at 225 k-points, spin-polarised): 40 s on 16 vCPUs (AMD EPYC).", "r²SCAN single point with density of states (16 atoms, 96 k-points, 768-point k-mesh for the density of states, spin-polarised): 47 s on 16 vCPUs (Intel Xeon).", "r²SCAN+SOC single point with density of states (16 atoms, 96 k-points, 768-point k-mesh for the density of states): 4.3 min on 16 vCPUs (Intel Xeon).", "Together these used 4.1 vCPU-hours."]}}